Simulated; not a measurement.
{"molecule": "Zr(OEt)4", "what": "The cross section and rate for the ionisation of tetraethoxozirconium by electrons, with its polarisability, in the gas", "formula": "C8H20O4Zr", "ligands": {"OEt": "ethoxo"}, "about": "Each species is calculated as one molecule in vacuum, in its lowest form found. Molecules are chosen to fill series, and some have never been made.", "series": ["The ions of M(OEt)4, in the gas", "The ions of ZrX4, in the gas", "The ions of ZrCl₄₋ₙ(OEt)ₙ, in the gas", "The ions of Zr(OEt)ₙ, in the gas"], "method": {"structure": "The lowest form found of the neutral, a singlet, from starts that the learned potential OrbMol-v2 proposed. It was relaxed in ωB97X-D3(BJ), in PySCF.", "cross_section": "The binary-encounter-Bethe (BEB) model of Kim and Rudd (Phys. Rev. A 50, 3954), a formula with no fitted constant, on the binding and kinetic energies of Hartree–Fock orbitals from PySCF 2.15.1. Those are in def2-TZVP. The level with the largest share (94%) of the orbital that ωB97X-D3(BJ)'s ion lacks is moved to ωB97M-V's vertical ionisation energy, as is any that lies above that, and the others keep Hartree–Fock's energies, which are often too deep. The rates depend strongly on those levels, so they're rougher than the peak. It's the total over all the ions that a collision gives, but leaves out excitation followed by autoionisation. Orbitals of like energies are listed together. Atoms beyond Ne have that basis uncontracted, and SBKJC core potentials, after Huo and Kim (Chem. Phys. Lett. 319, 576). Ionisation from those cores is left out.", "on_G₀W₀'s_levels": "The same sum, on ωB97X-D3(BJ)'s orbitals in that basis, with their binding energies from PySCF's G₀W₀ (density-fitted, by analytic continuation), and with no level moved. Each estimates a band of the photoelectron spectrum, without spin–orbit coupling, though beyond about 20 eV a real band often breaks up into satellites. Levels that DFT puts deeper than 40 eV only keep DFT's energies, and are marked so. A level's make-up is Löwdin's, in the free atoms' orbitals.", "dipole_and_polarisability": "ωB97M-V without its VV10 term, in PySCF, with all electrons in x2c-TZVPPall and diffuse functions. The polarisability is the electronic part alone, from the dipole in small static fields."}, "checks_against_measurements": ["On 1 measured peak cross section of a transition metal's compound, BEB on Hartree–Fock's levels is off by 0.30 Å² (2.0%), but that is too few to judge. BEB on G₀W₀'s levels is off by 9.7%.", "The rates, and the cross sections away from the peak, aren't checked.", "On 23 measured first photoelectron bands of transition metals' compounds (mostly closed shells), G₀W₀ is off by a mean of 0.25 eV (2.6%) and at most 0.7 eV, which passes the limit of 5% that was set beforehand. Their deeper levels aren't checked.", "On 16 measured polarisabilities (of hydrides, halides, three metallocenes and OsO4), ωB97M-V is off by a mean of 0.31 Å³ (3.6%), which passes the limit of 6% that was set beforehand, as do its trends. It had no case like this one, so this counts as unchecked."], "vertical_ionisation_energy_eV": {"ωB97M-V": 9.49, "PBE0-D3(BJ)": 8.81, "r²SCAN-D4": 8.31, "B2GP-PLYP-D3(BJ)": 9.36}, "Hartree–Fock_orbitals_[binding_eV,kinetic_eV,electrons]": [[11.2, 53.3, 6, "moved to the ionisation energy"], [11.7, 48.9, 6], [12.1, 40.8, 2], [12.3, 46.5, 2], [14.0, 33.4, 10], [14.3, 32.6, 6], [15.5, 43.2, 4], [15.8, 43.3, 4], [16.9, 42.3, 4], [17.2, 41.3, 4], [17.3, 30.7, 8], [22.3, 40.4, 8], [27.0, 40.4, 8], [34.8, 68.7, 6], [35.5, 70.1, 2], [42.1, 42.2, 6], [68.9, 27.7, 2], [305.9, 436.0, 16], [558.4, 794.4, 8]], "BEB_cross_section_Å²": {"10 eV": 0.16, "12 eV": 0.876, "15 eV": 3.19, "20 eV": 9.49, "30 eV": 19.6, "50 eV": 28.8, "70 eV": 31.3, "100 eV": 31.2, "200 eV": 25.6, "500 eV": 15.4, "1000 eV": 9.39}, "its_peak": {"eV": 82, "Å²": 31.6}, "BEB_rate_coefficient_for_Maxwellian_electrons_m³_per_s": {"kT = 2 eV": {"value": 5.7e-16, "with_the_methods'_highest_and_lowest_ionisation_energies": [5.7e-16, 9.8e-16]}, "kT = 3 eV": {"value": 4.9e-15, "with_the_methods'_highest_and_lowest_ionisation_energies": [4.9e-15, 6.7e-15]}, "kT = 5 eV": {"value": 3.4e-14, "with_the_methods'_highest_and_lowest_ionisation_energies": [3.4e-14, 4.1e-14]}, "kT = 10 eV": {"value": 1.9e-13, "with_the_methods'_highest_and_lowest_ionisation_energies": [1.9e-13, 2.1e-13]}}, "on_G₀W₀'s_levels": {"G₀W₀_levels_[binding_eV,kinetic_eV,electrons,make-up]": [[9.7, 57.8, 6, "73% O 2p"], [10.3, 52.0, 6, "63% O 2p"], [10.9, 43.4, 2, "40% O 2p, 26% H 1s"], [10.9, 48.7, 2, "48% O 2p, 25% C 2p"], [13.1, 33.6, 12, "47% C 2p, 35% H 1s"], [13.5, 32.2, 4, "49% C 2p, 36% H 1s"], [14.1, 42.3, 8, "54% C 2p, 30% O 2p"], [15.4, 43.3, 4, "40% C 2p, 34% O 2p"], [15.7, 36.0, 4, "47% C 2p, 26% O 2p"], [15.7, 41.1, 2, "38% C 2p, 34% O 2p"], [15.9, 29.5, 6, "55% C 2p, 23% H 1s"], [20.0, 41.8, 8, "30% C 2s, 30% H 1s"], [23.6, 42.0, 8, "49% C 2s, 26% H 1s"], [29.5, 69.4, 8, "58% O 2s"], [37.1, 41.1, 6, "91% Zr 4p"], [60.5, 27.8, 2, "96% Zr 4s", "DFT's"], [279.9, 435.5, 16, "99% C 1s", "DFT's"], [522.1, 793.8, 8, "100% O 1s", "DFT's"]], "BEB_cross_section_Å²": {"10 eV": 0.0692, "12 eV": 1.29, "15 eV": 4.55, "20 eV": 12.3, "30 eV": 23.6, "50 eV": 33.4, "70 eV": 35.9, "100 eV": 35.4, "200 eV": 28.6, "500 eV": 17.1, "1000 eV": 10.4}, "its_peak": {"eV": 78, "Å²": 36.0}, "BEB_rate_coefficient_for_Maxwellian_electrons_m³_per_s": {"kT = 2 eV": 7.5e-16, "kT = 3 eV": 6.4e-15, "kT = 5 eV": 4.4e-14, "kT = 10 eV": 2.4e-13}, "agreement": "Its first level, at 9.74 eV, is 3% above ωB97M-V's vertical ionisation energy. Its peak is 14% above that on Hartree–Fock's levels, and its rate at kT = 3 eV is 32% above theirs."}, "in_ωB97M-V": {"dipole_moment_D": 0.08, "mean_polarisability_Å³": 24.3}, "atoms_in_ωB97X-D3(BJ)_Å": "Zr 0.000 0.000 0.000; C -3.256 1.438 -1.932; C -1.787 1.708 -2.223; O -0.955 1.020 -1.334; H -3.902 1.984 -2.639; H -3.476 0.362 -2.020; H -3.512 1.758 -0.909; H -1.543 1.402 -3.258; H -1.579 2.792 -2.149; C 3.671 -1.542 -0.733; C 2.351 -1.878 -1.413; O 1.295 -1.138 -0.872; H 3.618 -1.766 0.344; H 3.904 -0.472 -0.850; H 4.496 -2.128 -1.169; H 2.132 -2.957 -1.303; H 2.421 -1.671 -2.498; C 3.204 1.814 1.649; C 1.735 2.013 1.995; O 0.910 1.205 1.205; H 3.499 0.764 1.806; H 3.390 2.068 0.594; H 3.845 2.453 2.279; H 1.452 3.072 1.849; H 1.561 1.777 3.061; C -3.574 -1.696 0.744; C -2.295 -1.825 1.560; O -1.251 -1.086 0.994; H -3.890 -0.643 0.686; H -3.415 -2.065 -0.282; H -4.390 -2.280 1.200; H -2.469 -1.474 2.595; H -1.994 -2.887 1.626", "run_times": ["ωB97X-D3(BJ) relaxations of a neutral species, with its vibrations, and its single points in four functionals and with spin–orbit coupling, and its ions at that structure, its Hartree–Fock orbitals and its dipole in small fields, in PySCF (33 atoms): 11,994 s on 16 vCPUs (Intel Xeon).", "ωB97X-D3(BJ) single points of a neutral and its cation, with the neutral's Hartree–Fock orbitals and G0W0 levels, in PySCF (33 atoms): 422 s on 16 vCPUs (AMD EPYC)."]}